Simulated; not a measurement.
{"formula": "Rb4CdV5O15Cl", "space_group": "P4", "property": "second-order optical susceptibility", "method": {"name": "r²SCAN perturbation theory to third order, for the electrons at low frequency with the ions held", "program": "The DFT code, with our own scripts for the figures over directions", "known_error": "In our tests on 17 crystals with gaps over 1.5 eV in r²SCAN, a main entry was typically 15% from the one measured with infrared light and at worst 3 times it, in NaNO₂, and small entries were far rougher."}, "notes": ["The response has local fields but no excitons, and keeps r²SCAN's own gap, which is about 2.4 eV on its k-mesh, though a mesh can miss the band edges.", "d is half of χ⁽²⁾, in Voigt's notation with x, y and z along a, b and c. Symmetry, and Kleinman's at low frequency, gives the entries that aren't listed, and all change sign in the inverted crystal.", "A powder's d is Kurtz and Perry's root mean square over orientations, which ignores phase matching. The largest d is a size, without its sign.", "Miller's ratio is the powder's d over the cube of the mean linear susceptibility.", "The remaining notes are on the crystal's structure and ground state.", "In our tests on thirteen oxides of pentavalent V, the gap in r²SCAN was from 13% narrower than the measured one to 30% wider, and more often wider."], "values": {"powder_d_pm_per_V": 4.7, "largest_d_with_pump_and_harmonic_polarised_alike_pm_per_V": 5.56, "light_polarised_for_that_d": "at θ = 54° from z, at any φ", "d_pm_per_V": {"d31": 4.68, "d33": 0.77}, "refractive_indices_for_light_polarised": {"across c": 1.885, "along c": 1.667}, "miller_ratio_pm_per_V": 0.388}, "structure": {"cell": {"a": 9.14, "c": 5.579}, "sites": [["Rb", "4d", 0.164, 0.325, 0], ["Cd", "1a", 0, 0, 0.5659], ["V", "1b", 0.5, 0.5, 0.5464], ["V", "4d", 0.1426, 0.6175, 0.5212], ["O", "1b", 0.5, 0.5, 0.2626], ["O", "2c", 0, 0.5, 0.6338], ["O", "4d", 0.1135, 0.7865, 0.624], ["O", "4d", 0.1415, 0.6155, 0.2285], ["O", "4d", 0.3097, 0.5529, 0.6354], ["Cl", "1a", 0, 0, 0.1016]], "relaxed_in": "r²SCAN", "starting_structure": "a measured one from the Crystallography Open Database"}, "ground_state": {"method": "r²SCAN", "program": "dft", "energy_above_hull_meV_per_atom": 0, "magnetic_order": "none"}, "run_times": {"this_property": ["r²SCAN DFPT Raman tensors and χ⁽²⁾ with their ground state (26 atoms, 36 k-points, further k-points of its own for the field's response): 2.4 min on 16 vCPUs (Intel Xeon)."]}}